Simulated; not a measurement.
{"material": "Ag(111) on AlF₃(01−12) (rhombohedral trifluoride structure)", "family": "metal films on oxides and halides", "design": {"metal": "Ag(111)", "substrate": "AlF3(01-12)"}, "interface": "Ag(111) on AlF₃(01−12) (rhombohedral trifluoride structure)", "metal_structure": "fcc", "model": "A clean film on a clean face, at 0 K. It is strained to a common cell with at least six of its atoms to a layer, and never to a smaller one or a multiple of that, even where the two lattices match, so it usually meets the face at many different sites. The work of adhesion is the work to part them, or twice the metal's surface energy if that is less. The contact angle follows from it by the Young–Dupré equation.", "method": "r²SCAN+rVV10 with PAW at 450 eV, in the DFT code. The learned potential PET-MAD searched for the face's reconstruction and the film's placing, and DFT relaxed the lowest that it found, with the ceramic's lower half held and the film's outer layers rigid. There is no dipole correction. Each material's crystal and surface energy, and an insulator's band edges, were calculated once beforehand, and aren't among this design's timed runs.", "check_against_measurements": {"summary": "The work of adhesion was compared with published wetting, mostly read at second hand (Harding 1970, Ogino 1973, Li 1992, Gladkikh 2015, and others). Nearly all is of liquid drops, whose works were divided by 0.78, the median ratio of the liquids' measured tensions to the calculated surface energies. On 46 pairs, changes were 0.73 J/m² off, against 0.84 for predicting none, but changes of substrate alone were no better than predicting none, and Fe, Co and Ni on silica came out about 1 J/m² too low. So the least change is supported only for a change of metal. A single contact angle, fitted to all pairs, does better, at 0.60. Pairs that reacted in the laboratory were left out, though some are allowed here, such as Ti on MgO. The angle was not scored, and the height and the barrier are unchecked. Three pairs that were found later, on Y₂O₃ and BaTiO₃, were missed by 0.4 to 0.6 J/m², and leave those figures nearly as they are. Only 16 of the listed crystals were compared, so the rest are unchecked, as are films of Sb, Bi and compounds.", "properties": {"work of adhesion": {"bar": "missed, with an error in a change of 0.73 J/m² where at most 0.45 was allowed, and 73% of signs right where 80% were needed", "least_change_taken_as_resolved": "0.8 J/m²"}}, "failed": {"a work of adhesion's change between two substrates": "an error in a change of 0.68 J/m², against a bar of 0.45 and 0.60 for predicting no change"}}, "warnings": ["This face is polar, so half of its outermost plane was moved to the slab's other side. A real one may be compensated otherwise."], "work_of_adhesion_J_per_m2": 0.34, "work_to_part_J_per_m2": 0.34, "work_to_part_before_sides_relax_J_per_m2": 0.35, "work_to_part_by_PET_MAD_J_per_m2": 0.28, "given_back_as_sides_relax_J_per_m2": {"film": 0.0, "ceramic": 0.01}, "contact_angle_degrees": 136, "metal_surface_energy_J_per_m2": 1.24, "ceramic_surface_energy_mean_of_both_faces_J_per_m2": 1.2, "first_layer_above_highest_ceramic_atom_angstrom": 2.4, "first_layer_to_nearest_ceramic_atom": {"Ag–F": {"least_angstrom": 2.48, "mean_angstrom": 3.18, "film_atoms": 10, "film_atoms_near_the_least": 3, "near_means_within_angstrom": 0.35}, "Ag–Al": {"least_angstrom": 4.03, "mean_angstrom": 4.35, "film_atoms": 10, "film_atoms_near_the_least": 6, "near_means_within_angstrom": 0.35}}, "in_the_top_angstrom_of_a_cell_of_the_bare_face": "1 F", "area_angstrom2": 72.1, "film_principal_strains": [0.0022, -0.0003], "angle_as_laid_between_film_shortest_in_plane_bond_and_face_shortest_repeat_degrees": 0.0, "k_mesh": [5, 2, 1], "electron_barrier_with_HSE06_edges_eV": 1.85, "ceramic_HSE06_gap_on_its_mesh_eV": 10.71, "barrier_range_over_the_middle_atoms_eV": 1.2, "barrier_definition": "The bulk's HSE06 conduction edge, lined up on the electrostatic potential at the slab's middle atoms, less the slab's r²SCAN+rVV10 Fermi level. The range is the span of those atoms' line-ups. That span is between single sites of a thin, relaxed slab, and isn't the mean's error. In 173 test designs the innermost atoms alone moved the mean by at most about 0.25 eV.", "bulk_HSE06_and_r2SCAN_edges_seconds_on_16_CPUs": 45, "crystals": ["AlF₃ is indexed in R-3c, with a = 4.802 Å, c = 12.491 Å, as DFT relaxed it. It started from the Crystallography Open Database's entry 1000467, which PET-MAD relaxed first."], "structure_relaxed_by_PET_MAD": {"cell_angstrom": [[0.0, 5.002, 0.0], [-14.405, 0.0, 0.0], [0.0, 0.0, 30.973]], "elements": ["F", "F", "F", "F", "F", "F", "F", "F", "F", "Al", "Al", "Al", "Al", "Al", "Al", "F", "F", "F", "F", "F", "F", "F", "F", "F", "F", "F", "F", "F", "F", "F", "F", "F", "F", "Al", "Al", "Al", "Al", "Al", "Al", "F", "F", "F", "F", "F", "F", "F", "F", "F", "F", "F", "F", "F", "F", "F", "F", "F", "F", "Al", "Al", "Al", "Al", "Al", "Al", "F", "F", "F", "F", "F", "F", "F", "F", "F", "Ag", "Ag", "Ag", "Ag", "Ag", "Ag", "Ag", "Ag", "Ag", "Ag", "Ag", "Ag", "Ag", "Ag", "Ag", "Ag", "Ag", "Ag", "Ag", "Ag", "Ag", "Ag", "Ag", "Ag", "Ag", "Ag", "Ag", "Ag", "Ag", "Ag", "Ag", "Ag", "Ag", "Ag", "Ag", "Ag", "Ag", "Ag", "Ag", "Ag"], "positions_angstrom": [[-6.719, 2.199, 5.5], [-1.917, 2.199, 5.5], [-11.52, 2.199, 5.5], [-8.314, 0.629, 6.813], [-3.512, 0.629, 6.813], [-13.115, 0.629, 6.813], [-8.71, 3.173, 6.856], [-3.908, 3.173, 6.856], [-13.511, 3.173, 6.856], [-9.601, 4.584, 7.382], [-4.8, 4.584, 7.382], [-14.403, 4.584, 7.382], [-7.235, 2.1, 7.082], [-2.433, 2.1, 7.082], [-12.036, 2.1, 7.082], [-6.246, 3.596, 7.564], [-1.445, 3.596, 7.564], [-11.048, 3.596, 7.564], [-5.834, 0.99, 7.54], [-1.032, 0.99, 7.54], [-10.636, 0.99, 7.54], [-7.662, 2.004, 8.924], [-2.861, 2.004, 8.924], [-12.464, 2.004, 8.924], [-9.056, 4.514, 9.027], [-4.255, 4.514, 9.027], [-13.858, 4.514, 9.027], [-5.759, 2.928, 10.357], [-0.957, 2.928, 10.357], [-10.56, 2.928, 10.357], [-6.245, 0.427, 10.357], [-1.443, 0.427, 10.357], [-11.046, 0.427, 10.357], [-7.202, 1.911, 10.707], [-2.401, 1.911, 10.707], [-12.004, 1.911, 10.707], [-9.603, 4.412, 10.707], [-4.802, 4.412, 10.707], [0.0, 4.412, 10.707], [-8.166, 3.376, 11.118], [-3.364, 3.376, 11.117], [-12.968, 3.375, 11.118], [-8.63, 0.886, 11.119], [-3.83, 0.886, 11.118], [-13.432, 0.886, 11.119], [-5.278, 4.309, 12.531], [-0.477, 4.31, 12.528], [-10.092, 4.311, 12.519], [-6.614, 1.808, 12.408], [-1.825, 1.805, 12.412], [-11.424, 1.804, 12.412], [-8.218, 0.297, 13.889], [-3.42, 0.297, 13.93], [-13.016, 0.297, 13.931], [-8.652, 2.696, 13.875], [-3.851, 2.697, 13.91], [-13.447, 2.699, 13.903], [-9.638, 4.206, 14.295], [-4.847, 4.203, 14.32], [-0.041, 4.205, 14.312], [-7.189, 1.718, 14.028], [-2.388, 1.718, 14.038], [-11.984, 1.719, 14.039], [-6.319, 3.132, 14.62], [-1.511, 3.134, 14.615], [-11.105, 3.135, 14.615], [-5.909, 0.678, 14.661], [-1.097, 0.681, 14.658], [-10.695, 0.679, 14.657], [-9.102, 4.108, 15.912], [-4.344, 4.109, 15.949], [-13.936, 4.102, 15.939], [-3.242, 4.349, 18.344], [-1.814, 1.841, 18.368], [-6.132, 4.351, 18.366], [-4.694, 1.846, 18.364], [-9.01, 4.35, 18.353], [-7.56, 1.845, 18.38], [-11.894, 4.351, 18.376], [-10.466, 1.843, 18.374], [-14.784, 4.347, 18.333], [-13.328, 1.84, 18.372], [-3.248, 1.0, 20.741], [-1.804, 3.51, 20.726], [-6.123, 1.005, 20.751], [-4.683, 3.504, 20.742], [-9.01, 0.999, 20.739], [-7.572, 3.512, 20.738], [-11.892, 1.006, 20.754], [-10.444, 3.508, 20.74], [-14.771, 0.997, 20.738], [-13.337, 3.507, 20.74], [-3.244, 2.662, 23.12], [-1.804, 0.161, 23.12], [-6.125, 2.662, 23.12], [-4.685, 0.161, 23.12], [-9.006, 2.662, 23.12], [-7.566, 0.161, 23.12], [-11.887, 2.662, 23.12], [-10.447, 0.161, 23.12], [-14.768, 2.662, 23.12], [-13.328, 0.161, 23.12], [-3.244, 4.33, 25.472], [-1.804, 1.829, 25.472], [-6.125, 4.33, 25.472], [-4.685, 1.829, 25.472], [-9.006, 4.33, 25.472], [-7.566, 1.829, 25.472], [-11.887, 4.33, 25.472], [-10.447, 1.829, 25.472], [-14.768, 4.33, 25.472], [-13.328, 1.829, 25.472]]}, "structure_relaxed_by_DFT": {"cell_angstrom": [[0.0, 5.002, 0.0], [-14.405, 0.0, 0.0], [0.0, 0.0, 30.973]], "elements": ["F", "F", "F", "F", "F", "F", "F", "F", "F", "Al", "Al", "Al", "Al", "Al", "Al", "F", "F", "F", "F", "F", "F", "F", "F", "F", "F", "F", "F", "F", "F", "F", "F", "F", "F", "Al", "Al", "Al", "Al", "Al", "Al", "F", "F", "F", "F", "F", "F", "F", "F", "F", "F", "F", "F", "F", "F", "F", "F", "F", "F", "Al", "Al", "Al", "Al", "Al", "Al", "F", "F", "F", "F", "F", "F", "F", "F", "F", "Ag", "Ag", "Ag", "Ag", "Ag", "Ag", "Ag", "Ag", "Ag", "Ag", "Ag", "Ag", "Ag", "Ag", "Ag", "Ag", "Ag", "Ag", "Ag", "Ag", "Ag", "Ag", "Ag", "Ag", "Ag", "Ag", "Ag", "Ag", "Ag", "Ag", "Ag", "Ag", "Ag", "Ag", "Ag", "Ag", "Ag", "Ag", "Ag", "Ag"], "positions_angstrom": [[-6.719, 2.199, 5.5], [-1.917, 2.199, 5.5], [-11.52, 2.199, 5.5], [-8.314, 0.629, 6.813], [-3.512, 0.629, 6.813], [-13.115, 0.629, 6.813], [-8.71, 3.173, 6.856], [-3.908, 3.173, 6.856], [-13.511, 3.173, 6.856], [-9.601, 4.584, 7.382], [-4.8, 4.584, 7.382], [-14.403, 4.584, 7.382], [-7.235, 2.1, 7.082], [-2.433, 2.1, 7.082], [-12.036, 2.1, 7.082], [-6.246, 3.596, 7.564], [-1.445, 3.596, 7.564], [-11.048, 3.596, 7.564], [-5.834, 0.99, 7.54], [-1.032, 0.99, 7.54], [-10.636, 0.99, 7.54], [-7.662, 2.004, 8.924], [-2.861, 2.004, 8.924], [-12.464, 2.004, 8.924], [-9.056, 4.514, 9.027], [-4.255, 4.514, 9.027], [-13.858, 4.514, 9.027], [-5.759, 2.928, 10.357], [-0.957, 2.928, 10.357], [-10.56, 2.928, 10.357], [-6.245, 0.427, 10.357], [-1.443, 0.427, 10.357], [-11.046, 0.427, 10.357], [-7.202, 1.911, 10.707], [-2.401, 1.911, 10.707], [-12.004, 1.911, 10.707], [-9.603, 4.412, 10.707], [-4.802, 4.412, 10.707], [0.0, 4.412, 10.707], [-8.159, 3.385, 11.065], [-3.357, 3.385, 11.065], [-12.96, 3.385, 11.064], [-8.639, 0.896, 11.064], [-3.838, 0.896, 11.063], [-13.442, 0.897, 11.063], [-5.254, 4.317, 12.486], [-0.451, 4.318, 12.486], [-10.067, 4.319, 12.477], [-6.658, 1.811, 12.396], [-1.872, 1.81, 12.403], [-11.47, 1.808, 12.401], [-8.215, 0.316, 13.854], [-3.416, 0.314, 13.891], [-13.011, 0.312, 13.888], [-8.649, 2.718, 13.83], [-3.847, 2.72, 13.88], [-13.443, 2.72, 13.867], [-9.622, 4.221, 14.292], [-4.833, 4.224, 14.315], [-0.022, 4.221, 14.313], [-7.197, 1.738, 14.055], [-2.394, 1.736, 14.069], [-11.99, 1.735, 14.068], [-6.309, 3.165, 14.552], [-1.496, 3.162, 14.557], [-11.093, 3.162, 14.554], [-5.889, 0.696, 14.592], [-1.079, 0.694, 14.592], [-10.674, 0.692, 14.592], [-9.079, 4.106, 15.878], [-4.338, 4.124, 15.921], [-13.917, 4.119, 15.914], [-3.234, 4.354, 18.322], [-1.816, 1.844, 18.301], [-6.134, 4.351, 18.32], [-4.688, 1.841, 18.311], [-9.007, 4.356, 18.346], [-7.557, 1.845, 18.308], [-11.884, 4.356, 18.326], [-10.464, 1.848, 18.31], [-14.784, 4.352, 18.328], [-13.321, 1.844, 18.317], [-3.25, 1.001, 20.663], [-1.805, 3.504, 20.662], [-6.124, 1.001, 20.665], [-4.686, 3.504, 20.665], [-9.009, 1.007, 20.662], [-7.568, 3.504, 20.667], [-11.89, 1.001, 20.67], [-10.446, 3.505, 20.668], [-14.769, 1.005, 20.661], [-13.333, 3.505, 20.668], [-3.247, 2.665, 23.017], [-1.806, 0.164, 23.017], [-6.128, 2.665, 23.017], [-4.687, 0.164, 23.017], [-9.008, 2.665, 23.017], [-7.568, 0.164, 23.017], [-11.889, 2.665, 23.017], [-10.449, 0.164, 23.017], [-14.77, 2.665, 23.017], [-13.33, 0.164, 23.017], [-3.246, 4.332, 25.37], [-1.806, 1.831, 25.37], [-6.128, 4.332, 25.37], [-4.687, 1.831, 25.37], [-9.008, 4.332, 25.37], [-7.568, 1.831, 25.37], [-11.889, 4.332, 25.37], [-10.449, 1.831, 25.37], [-14.77, 4.332, 25.37], [-13.33, 1.831, 25.37]]}, "run_times": ["search of a film's placings with PET-MAD (112 atoms): 61 s on 16 vCPUs (AMD EPYC).", "r²SCAN+rVV10 relaxation of a slab, 5 runs (40 to 112 atoms): 37 to 213 s each on 16 vCPUs (AMD EPYC, Intel Xeon).", "r²SCAN+rVV10 levels of a slab (112 atoms): 102 s on 16 vCPUs (Intel Xeon)."]}